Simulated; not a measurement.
{"material": "amorphous SiO₂/largely crystalline HfO₂ with an oxide layer of 50% Lu and 50% Yb", "family": "dipole layers between amorphous silica and largely crystalline hafnia", "design": {"dopant": "Lu", "codopant": "Yb", "share": 50}, "added_cations_1e14_per_cm2": {"Lu": 3.63, "Yb": 3.63}, "method": "Learned potentials made this structure. NEP89 quenched the two films, and PET-MAD relaxed them, and then, with every mass set to 25 u, melted the middle of the stack at 5000 K, held it at 3200 K for 4.5 ps, cooled it to 1400 K in 9 ps and then to 100 K, and relaxed it. r²SCAN in VASP at 420 eV (PAW, Γ point, dipole correction) then relaxed it for up to 12 steps, towards 0.12 eV/Å. Atoms tagged 0 stayed where the potentials put them, and those tagged 2 moved as one body. A threshold shift is the vacuum step of a blank, which is the same stack with a layer of HfO₂, less this stack's. The learned potential is poor for open 4f shells, so it melted Lu in place of Yb, and only the DFT relaxation tells the two apart. There Yb is trivalent, with its 4f electrons held in the core, so their levels are left out of the gap. Our DFT code has no PAW file of Eu, Gd or Yb with 4f in the core, so VASP calculated these cells. The undoped ones are our DFT code's.", "check_against_measurements": "This method missed its check: for six elements, differences between mean shifts were 0.32 V off, where 0.25 was allowed and predicting no change gives 0.44. That supports a large change's direction, and not its size. The other quantities are unchecked. No measured shift was compared for Lu. No measured shift was compared for Yb.", "limits": "There is no silicon channel, gate metal or fixed charge, and the layer was put at the interface by hand. The potentials have no explicit long-range electrostatics. PET-MAD's energies favour large dipoles more than r²SCAN's do, so it probably exaggerates differences between layers. The slab's free faces can set its gap. The melt's height is fixed by an assumed volume for each oxide, which the added thickness mostly repeats.", "note": "This is one small glass. Its step scatters from glass to glass by 0.6 to 1.2 V, depending on the layer, so only the mean of many is a prediction. A state's shares are of its weight inside VASP's PAW spheres, and another division would give other shares.", "zero_of_the_shifts": "The blank only adds HfO₂ to HfO₂, which should shift nothing, yet its vacuum step lies 0.26 ± 0.05 V from that of the stack with no layer, for an unknown cause. So the zero of these shifts is unsure by about that much, and those from the blank were mostly more negative than the measured ones.", "threshold_shift_of_all_cells_V": {"mean": -0.288, "standard_error": 0.083, "cells": 128, "mean_from_the_stack_with_no_layer": -0.023}, "r2SCAN": {"vacuum_step_hafnia_less_silica_eV": -1.855, "slab_gap_eV": 3.683, "highest_filled_state_shares": {"O": 0.96, "Si": 0.01, "Hf": 0.0, "Lu": 0.01, "Yb": 0.01}, "lowest_empty_state_shares": {"O": 0.14, "Si": 0.0, "Hf": 0.86, "Lu": 0.0, "Yb": 0.0}, "threshold_shift_V": 0.228, "largest_force_left_eV_per_angstrom": 0.17, "dopants": {"Lu": {"effective_coordination_number": 5.05, "oxygen_bond_angstrom": 2.177, "share_of_its_oxygens_on_Si": 0.29, "share_of_its_oxygens_on_Hf": 0.71}, "Yb": {"effective_coordination_number": 5.12, "oxygen_bond_angstrom": 2.21, "share_of_its_oxygens_on_Si": 0.33, "share_of_its_oxygens_on_Hf": 0.61}}, "Si_O_Si_bridges": 42, "oxygens_on_one_Si": 12, "O_O_bonds": 0}, "structure_from_the_learned_potentials": {"cell_angstrom": [10.5, 10.5, 29.0], "elements": "O O O Si O Si Si Si O O O O O O Si O Si Si O O O O O O Si O Si O O Si Si Si O Si O O O Si Si O O O O O O O O Si O O O Si O Si O O O O O O Si O Si O Si O Si O Si O Si O O O O O O O Hf O O O O O O Hf Hf Hf O Hf O Hf O O Hf O O O O O O O O O O Hf O O Hf O O O O Hf O Hf Hf O O O O Hf O Hf O O Hf O O O Hf Hf O O Hf Hf Hf Hf O Hf Hf O O Hf O O O Lu Lu O O O Yb O O O Yb Yb Yb Lu O O Lu O", "tags": "10100011111111100111100011000101010111110011101110101110000000100111000011211211212212221111122212121121122211221111222221211221111121222221222111111111111111111111", "positions_angstrom": [[6.197, 6.922, 11.576], [4.009, 0.845, 5.732], [0.874, 2.109, 14.579], [4.506, 9.771, 5.847], [3.148, 3.468, 6.2], [2.521, 4.906, 6.796], [3.685, 4.966, 9.707], [8.826, 1.899, 9.786], [5.258, 5.132, 9.945], [7.309, 5.827, 13.872], [7.704, 0.891, 10.293], [8.667, 2.075, 15.021], [10.295, 1.593, 10.335], [9.154, 7.439, 12.852], [3.336, 5.37, 14.298], [4.399, 2.02, 8.092], [7.486, 9.611, 6.038], [3.852, 1.99, 9.719], [2.6, 9.928, 14.872], [5.101, 1.519, 10.636], [3.163, 2.711, 18.421], [7.993, 0.663, 5.897], [10.472, 0.589, 6.282], [8.596, 8.468, 5.624], [6.27, 0.38, 10.84], [9.752, 5.601, 10.794], [9.773, 7.464, 6.18], [3.448, 8.718, 5.136], [9.188, 4.302, 8.31], [1.086, 3.454, 13.532], [3.411, 1.947, 6.795], [6.01, 6.617, 13.176], [0.634, 7.739, 5.291], [9.94, 1.145, 14.913], [2.069, 1.305, 7.453], [3.066, 8.465, 11.879], [0.926, 7.23, 11.895], [9.867, 7.098, 11.423], [1.167, 1.405, 11.171], [8.35, 3.365, 10.384], [2.666, 6.396, 6.088], [0.243, 10.16, 8.677], [9.617, 8.252, 10.29], [3.365, 3.476, 10.141], [2.476, 1.22, 10.171], [9.349, 5.873, 6.107], [5.795, 9.715, 9.814], [2.275, 7.481, 10.928], [1.616, 8.029, 9.537], [8.902, 1.745, 8.176], [2.589, 4.038, 13.74], [9.834, 4.478, 6.821], [2.919, 6.04, 10.626], [8.739, 4.807, 9.777], [0.073, 0.66, 16.37], [1.863, 9.152, 6.976], [10.144, 7.732, 7.757], [6.03, 9.548, 5.266], [9.42, 3.087, 6.016], [0.948, 4.583, 6.97], [9.185, 1.55, 6.575], [3.348, 5.159, 8.153], [6.169, 6.442, 9.996], [7.209, 9.273, 7.601], [2.166, 7.961, 5.862], [7.629, 5.95, 9.566], [0.155, 8.566, 9.057], [5.83, 7.992, 14.046], [1.078, 0.036, 7.337], [4.611, 9.432, 7.445], [5.838, 8.989, 8.399], [5.655, 7.423, 8.788], [5.267, 9.523, 18.239], [5.871, 6.042, 17.997], [1.677, 4.285, 23.812], [8.397, 4.444, 19.464], [0.102, 9.356, 18.314], [4.116, 0.776, 23.862], [9.229, 8.178, 17.3], [5.857, 4.262, 20.136], [1.712, 2.539, 21.855], [6.523, 10.34, 12.314], [1.676, 0.785, 23.808], [6.929, 7.78, 23.812], [3.195, 5.837, 18.483], [5.554, 4.28, 22.338], [0.305, 4.282, 22.336], [8.222, 6.028, 23.436], [0.867, 4.289, 20.187], [1.722, 2.415, 19.749], [2.416, 6.703, 14.332], [4.501, 7.6, 18.506], [5.984, 3.864, 16.073], [4.119, 4.278, 23.862], [5.553, 0.778, 22.34], [9.366, 0.781, 23.864], [2.968, 0.723, 20.113], [1.714, 9.53, 21.854], [0.016, 4.635, 13.922], [9.369, 4.28, 23.862], [4.179, 1.043, 16.37], [2.399, 10.426, 17.849], [9.685, 2.533, 22.046], [5.741, 0.846, 20.185], [0.513, 7.769, 20.274], [8.22, 9.528, 23.438], [9.69, 9.533, 22.048], [4.437, 2.528, 22.049], [9.654, 0.778, 18.331], [0.391, 2.597, 18.178], [6.964, 6.031, 21.853], [9.688, 6.031, 22.043], [8.212, 7.391, 18.826], [9.398, 6.23, 14.565], [2.922, 8.029, 19.62], [9.668, 4.217, 17.958], [8.219, 2.53, 23.439], [4.438, 9.527, 22.046], [6.965, 9.525, 21.855], [6.928, 4.282, 23.809], [1.678, 7.779, 23.806], [4.299, 0.849, 18.574], [1.714, 6.027, 21.85], [1.6, 6.175, 19.725], [5.835, 7.662, 20.168], [4.439, 6.028, 22.046], [0.302, 0.784, 22.339], [8.297, 0.855, 19.854], [0.414, 0.812, 20.101], [5.775, 2.272, 18.15], [7.094, 2.496, 19.66], [2.2, 0.852, 16.111], [9.37, 7.778, 23.859], [8.1, 7.643, 15.683], [0.305, 7.779, 22.334], [5.557, 7.778, 22.339], [2.969, 6.027, 23.434], [2.968, 2.53, 23.437], [4.118, 7.777, 23.863], [7.033, 5.965, 19.746], [2.97, 9.527, 23.436], [6.962, 2.529, 21.856], [6.925, 0.779, 23.809], [1.619, 9.569, 19.683], [8.356, 2.44, 17.827], [4.758, 5.618, 13.545], [8.795, 5.097, 16.326], [1.507, 8.997, 13.247], [6.76, 5.762, 15.971], [9.706, 10.277, 14.087], [0.474, 5.864, 18.023], [0.116, 7.372, 15.743], [4.536, 4.17, 17.653], [1.113, 2.797, 12.069], [1.136, 0.122, 12.11], [3.867, 7.881, 16.64], [4.724, 9.443, 15.406], [7.644, 9.468, 13.822], [6.882, 1.942, 16.152], [7.047, 9.578, 19.586], [6.529, 10.498, 15.256], [3.478, 5.045, 15.92], [2.09, 6.66, 16.453], [8.227, 9.908, 17.637]]}, "structure_after_r2SCAN": {"cell_angstrom": [10.5, 10.5, 29.0], "elements": "O O O Si O Si Si Si O O O O O O Si O Si Si O O O O O O Si O Si O O Si Si Si O Si O O O Si Si O O O O O O O O Si O O O Si O Si O O O O O O Si O Si O Si O Si O Si O Si O O O O O O O Hf O O O O O O Hf Hf Hf O Hf O Hf O O Hf O O O O O O O O O O Hf O O Hf O O O O Hf O Hf Hf O O O O Hf O Hf O O Hf O O O Hf Hf O O Hf Hf Hf Hf O Hf Hf O O Hf O O O Lu Lu O O O Yb O O O Yb Yb Yb Lu O O Lu O", "tags": "10100011111111100111100011000101010111110011101110101110000000100111000011211211212212221111122212121121122211221111222221211221111121222221222111111111111111111111", "positions_angstrom": [[6.235, 6.965, 11.489], [4.009, 0.845, 5.732], [0.967, 2.104, 14.383], [4.506, 9.771, 5.847], [3.148, 3.468, 6.2], [2.521, 4.906, 6.796], [3.743, 4.952, 9.691], [8.839, 1.888, 9.783], [5.326, 5.1, 9.883], [7.444, 5.804, 13.684], [7.758, 0.86, 10.343], [8.755, 2.072, 14.727], [10.334, 1.607, 10.258], [9.212, 7.467, 12.768], [3.456, 5.304, 14.104], [4.399, 2.02, 8.092], [7.486, 9.611, 6.038], [3.911, 1.987, 9.714], [2.667, 9.92, 14.69], [5.162, 1.525, 10.636], [3.289, 2.749, 18.19], [7.993, 0.663, 5.897], [10.472, 0.589, 6.282], [8.596, 8.468, 5.624], [6.302, 0.359, 10.85], [9.797, 5.582, 10.766], [9.773, 7.464, 6.18], [3.448, 8.718, 5.136], [9.188, 4.302, 8.31], [1.197, 3.456, 13.357], [3.411, 1.947, 6.795], [6.108, 6.574, 13.055], [0.634, 7.739, 5.291], [10.027, 1.137, 14.672], [2.069, 1.305, 7.453], [3.078, 8.524, 11.798], [0.983, 7.211, 11.83], [9.926, 7.09, 11.355], [1.212, 1.404, 11.064], [8.36, 3.355, 10.389], [2.666, 6.396, 6.088], [0.243, 10.16, 8.677], [9.658, 8.257, 10.26], [3.433, 3.47, 10.159], [2.535, 1.198, 10.107], [9.349, 5.873, 6.107], [5.816, 9.722, 9.805], [2.336, 7.481, 10.872], [1.65, 7.992, 9.478], [8.902, 1.745, 8.176], [2.722, 3.968, 13.552], [9.834, 4.478, 6.821], [3.022, 6.053, 10.621], [8.759, 4.791, 9.774], [0.142, 0.667, 16.134], [1.863, 9.152, 6.976], [10.144, 7.732, 7.757], [6.03, 9.548, 5.266], [9.42, 3.087, 6.016], [0.948, 4.583, 6.97], [9.185, 1.55, 6.575], [3.348, 5.159, 8.153], [6.209, 6.428, 9.939], [7.209, 9.273, 7.601], [2.166, 7.961, 5.862], [7.68, 5.957, 9.542], [0.191, 8.565, 9.029], [5.927, 7.888, 14.024], [1.078, 0.036, 7.337], [4.611, 9.432, 7.445], [5.838, 8.989, 8.399], [5.655, 7.423, 8.788], [5.325, 9.546, 17.923], [5.956, 6.104, 17.729], [1.761, 4.304, 23.478], [8.453, 4.414, 19.196], [0.243, 9.364, 18.018], [4.2, 0.795, 23.528], [9.401, 8.128, 17.088], [5.915, 4.276, 19.799], [1.796, 2.558, 21.522], [6.515, 10.281, 12.321], [1.76, 0.804, 23.475], [7.013, 7.799, 23.479], [3.304, 5.858, 18.25], [5.638, 4.298, 22.005], [0.389, 4.301, 22.003], [8.306, 6.047, 23.103], [0.901, 4.306, 19.857], [1.806, 2.426, 19.436], [2.541, 6.637, 14.11], [4.571, 7.62, 18.244], [6.13, 3.96, 15.876], [4.203, 4.297, 23.529], [5.637, 0.796, 22.006], [9.45, 0.8, 23.531], [3.052, 0.75, 19.835], [1.798, 9.549, 21.521], [0.16, 4.644, 13.787], [9.453, 4.299, 23.528], [4.235, 1.107, 16.092], [2.491, 10.498, 17.596], [9.769, 2.552, 21.713], [5.818, 0.855, 19.875], [0.597, 7.785, 19.963], [8.304, 9.547, 23.104], [9.774, 9.552, 21.715], [4.521, 2.547, 21.715], [9.737, 0.764, 18.054], [0.502, 2.607, 17.867], [7.048, 6.05, 21.519], [9.772, 6.05, 21.709], [8.362, 7.293, 18.558], [9.518, 6.208, 14.395], [2.995, 8.055, 19.336], [9.778, 4.223, 17.736], [8.303, 2.549, 23.106], [4.522, 9.546, 21.713], [7.049, 9.544, 21.522], [7.012, 4.301, 23.475], [1.762, 7.798, 23.472], [4.382, 0.886, 18.289], [1.798, 6.046, 21.516], [1.682, 6.201, 19.421], [5.938, 7.699, 19.86], [4.523, 6.047, 21.712], [0.386, 0.803, 22.005], [8.366, 0.881, 19.56], [0.496, 0.826, 19.793], [5.889, 2.262, 17.846], [7.201, 2.516, 19.342], [2.269, 0.893, 15.848], [9.454, 7.797, 23.525], [8.242, 7.676, 15.489], [0.389, 7.798, 22.0], [5.641, 7.796, 22.006], [3.053, 6.046, 23.101], [3.052, 2.548, 23.104], [4.202, 7.796, 23.529], [7.123, 5.978, 19.445], [3.054, 9.546, 23.103], [7.046, 2.547, 21.522], [7.009, 0.798, 23.475], [1.73, 9.602, 19.381], [8.47, 2.447, 17.535], [4.89, 5.531, 13.379], [8.888, 5.149, 16.151], [1.512, 9.018, 13.142], [6.856, 5.858, 15.747], [9.802, 10.231, 13.904], [0.566, 5.9, 17.731], [0.263, 7.382, 15.483], [4.668, 4.198, 17.44], [1.18, 2.829, 11.896], [1.163, 0.148, 12.034], [3.927, 7.884, 16.396], [4.804, 9.49, 15.224], [7.758, 9.377, 13.749], [6.965, 2.004, 15.854], [7.098, 9.624, 19.268], [6.651, 10.474, 15.147], [3.558, 5.007, 15.73], [2.209, 6.652, 16.183], [8.357, 9.833, 17.457]]}, "run_times": ["melt and quench of 2 cells with the learned potential PET-MAD, 64 runs (164 atoms): 2,031 to 5,452 s each on 4 vCPUs (AMD EPYC, Intel Xeon).", "r²SCAN relaxation in VASP, 128 runs (164 atoms): 2,058 to 8,592 s each on 16 vCPUs (AMD EPYC, Intel Xeon).", "HSE06 single point in VASP, 4 runs (164 atoms): 1,301 to 2,022 s each on 16 vCPUs (AMD EPYC, Intel Xeon)."]}